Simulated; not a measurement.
{"formula": "Ca3AuO", "space_group": "Pm-3m", "property": "Bader charges", "method": {"name": "r²SCAN, with Bader's analysis of the density", "program": "our DFT code", "known_error": "In our tests on over 100 crystals, our DFT code's and VASP's mean charges of an element differed by 0.01 e in the median, and by about 0.3 e at most, in perchlorates, where our DFT code's match a calculation with all the electrons."}, "notes": ["A Bader charge is not an oxidation state: in a salt it's usually smaller, and in an alloy it also counts how the atoms share the space.", "Our own script averages the atoms' charges, and gives any maximum of the density on a bond between two like atoms of a non-metal or metalloid to those atoms.", "Electrons between the atoms, as in an electride, count as an atom's unless the density has a maximum there.", "The values leave out spin–orbit coupling."], "values": {"mean_charges_e": {"Ca": 1.36, "Au": -2.51, "O": -1.56}, "mean_basin_volumes_Å3": {"Ca": 14.4, "Au": 47.9, "O": 15.6}}, "structure": {"cell": {"a": 4.742}, "sites": [["Ca", "3c", 0, 0.5, 0.5], ["Au", "1a", 0, 0, 0], ["O", "1b", 0.5, 0.5, 0.5]], "relaxed_in": "r²SCAN", "starting_structure": "a calculated one from the Alexandria database"}, "ground_state": {"method": "r²SCAN", "program": "our DFT code", "energy_above_hull_meV_per_atom": 79, "magnetic_order": "none"}, "run_times": {"this_property": ["Our DFT code, r²SCAN single point with Bader charges (5 atoms, 864 k-points): 5 s on 4 vCPUs (AMD EPYC)."]}}